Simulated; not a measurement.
{"formula": "Ba4Ge3S9Cl2", "space_group": "P6_3", "property": "the band gap in LAK, TASK, mTASK or HLE17, semilocal stand-ins for a hybrid", "method": {"name": "a meta-GGA made for gaps, starting from the crystal as relaxed in r²SCAN+rVV10", "program": "VASP 6.6.1", "settings": {"functional": "LAK"}, "run_in": "LAK", "in_general": "Each meta-GGA is self-consistent on the ground state's structure and magnetic order, without spin–orbit coupling. Against measured gaps, our mean signed errors for s–p semiconductors and for insulators over 4.5 eV were: TASK +0.1 and −0.5 eV, mTASK +0.4 and +0.5, LAK −0.2 and −2.4, HLE17 −0.3 and −1.7, and r²SCAN −0.6 and −2.5. All were low for oxides with empty d shells, and TASK averaged −0.7 in oxides and fluorides. VASP gives the levels, and our own scripts find the band edges. Any check in GPAW calls Libxc through a wrapper of our own for LAK and HLE17, and makes some of its PAW files afresh."}, "structure": {"cell": {"a": 9.787, "c": 12.058}, "sites": [["Ba", "2b", "1/3", "2/3", 0], ["Ba", "6c", 0.076, 0.3294, 0.6836], ["Ge", "6c", 0.1154, 0.4459, 0.3524], ["S", "6c", 0.0707, 0.7535, 0.9393], ["S", "6c", 0.0863, 0.4241, 0.1738], ["S", "6c", 0.1147, 0.6635, 0.4164], ["Cl", "2a", 0, 0, 0.2196], ["Cl", "2b", "1/3", "2/3", 0.7411]], "relaxed_in": "r²SCAN+rVV10", "starting_structure": "a measured one from the Crystallography Open Database"}, "values": {"band_gap_in_LAK_in_eV": 3.36, "excess_of_the_least_direct_gap_over_the_band_gap_in_LAK_in_eV": 0.05}, "notes_on_the_results": {"notes": ["Band gap in LAK, by VASP, on the structure that r²SCAN+rVV10 gave: 3.36 eV, indirect, from M to Γ. The least direct gap is 3.40 eV, at Γ.", "Band gap in r²SCAN+rVV10 itself, by our DFT code in the ground state: 3.05 eV, indirect, from M to Γ."]}, "run_times": {"this_calculation": ["VASP, LAK ground state and band-edge search (36 atoms, 18 k-points): 90 min on 16 vCPUs (AMD EPYC)."]}}